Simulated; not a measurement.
{"formula": "Ti3PdIn2", "space_group": "P4/mmm", "property": "orbital make-up of the electronic states", "method": {"name": "r²SCAN, with Löwdin's projections of the states", "program": "our DFT code", "known_error": "In our tests on 61 crystals, our DFT code and VASP agreed within 0.05 eV on a centre and 1 point on a share nine times in ten, but another choice of orbitals often changes a share by 10 to 60% of itself, and typically moves a centre by 0.1 eV, or by 0.3 for an early metal's d and 0.7 for a metal's p."}, "notes": ["Our DFT code projects the states on free atoms' orbitals, made orthogonal by Löwdin's method, and our own script averages over energy, so counts and shares are approximate.", "A shell's centre is the mean energy of the middle 80% of its filled states, over all its element's atoms, and its marks are the means around their 10% and 90% points. Its count includes its share of the bonds, so a formally empty shell has one too.", "Energies are from the Fermi level, and states are counted down to −12 eV, or −17 for Ti 3d, In 5s and In 5p. A shell may have gaps between its marks, so its centre is a mean and needn't be a level. Weight in a distant band can pull a mark far out, and the centre too.", "Densities of states are of both spins, and are converged to about 5%, except beside narrow peaks and in dips. Those at the Fermi level are averaged over about 0.1 eV, so beside a steep edge they take in its tail.", "The rest of the states lies in shells that aren't named, such as most elements' outer s, or in no orbital, as between the atoms. Most metals' empty p shells aren't projected on, so their neighbours' counts and shares take in part of that weight.", "These states are calculated without spin–orbit coupling, which would split In 5p.", "The remaining notes are on the crystal's structure and ground state.", "r²SCAN can give a metal moments that are too large, or that the real one lacks, and can choose the wrong order."], "structure": {"cell": {"a": 2.945, "c": 12.474}, "sites": [["Ti", "1a", 0, 0, 0], ["Ti", "2g", 0, 0, 0.3539], ["Pd", "1d", 0.5, 0.5, 0.5], ["In", "2h", 0.5, 0.5, 0.1764]], "relaxed_in": "r²SCAN", "starting_structure": "a calculated one from the Alexandria database"}, "values": {"filled_shells": {"Ti 3d": {"electrons_per_atom": 2.9, "centre_eV": -1.75, "lower_mark_eV": -4.4, "upper_mark_eV": -0.3}, "Pd 4d": {"electrons_per_atom": 9.2, "centre_eV": -3.84, "lower_mark_eV": -4.8, "upper_mark_eV": -2.4}, "In 5s": {"electrons_per_atom": 1.1, "centre_eV": -6.54, "lower_mark_eV": -9.3, "upper_mark_eV": -2.9}, "In 5p": {"electrons_per_atom": 2.5, "centre_eV": -3.43, "lower_mark_eV": -7.5, "upper_mark_eV": -1.3}}, "states_at_the_fermi_level_per_eV_per_atom": 0.49, "mean_states_per_eV_per_atom_in_ranges_from_the_fermi_level": {"−1.5 to 0 eV": 0.63, "−0.3 to 0 eV": 0.51, "0 to 0.3 eV": 0.74, "0 to 1.5 eV": 1.2}, "shares_at_the_fermi_level_percent": {"Ti 3d": 76, "Pd 4d": 8, "In 5p": 6, "In 5s": 1, "the rest": 8}, "states_at_the_fermi_level_per_eV_per_atom_of_its_element": {"Ti 3d": 0.75, "Pd 4d": 0.25, "In 5s": 0.012, "In 5p": 0.093}}, "ground_state": {"method": "r²SCAN", "program": "our DFT code", "energy_above_hull_meV_per_atom": 19, "magnetic_order": "antiferromagnetic"}, "notes_on_the_results": {"notes": ["Within 1.5 eV of the Fermi level the density of states, per eV and atom and averaged over about 0.1 eV, is highest (1.55) at +0.70 eV. Within 1.5 eV of the Fermi level it is lowest (0.45) at −0.10 eV."]}, "run_times": {"this_property": ["Our DFT code, r²SCAN single point with density of states, 3 runs (12 atoms, 1,452-point k-mesh for the density of states, spin-polarised): from 38 s (432 k-points) to 4.0 min (972 k-points) on 16 vCPUs (AMD EPYC), summing to 5.9 min."]}}